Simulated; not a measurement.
{"formula": "La5CoIn", "space_group": "P4/mmm", "property": "magnetic ground state among collinear orders", "method": {"name": "r²SCAN", "program": "dft", "known_error": "On metals of V to Ni other than oxides and halides in our tests, it told rightly whether a magnet has a net moment or is an antiferromagnet in 82 of 96, made strong magnets' net moments 14% too large on average, and gave moments to 13 of 22 that have no magnetic order. Its competing phases and elements may have used any of our builds. Put on one zero, their energies agreed within 0.13 meV per atom in nine of ten, but about one magnetic run in fifty ended in another state."}, "notes": ["The moments are spins alone, and a site's is that within a sphere whose radius is about 0.4 of its atom's shortest bond.", "A label such as La1 counts that element's sites, in the structure's order.", "r²SCAN puts the magnetic metals Cr, Fe and Co too low in energy beside many of their compounds, so one that has been made can seem unstable, most of all where that element is among its competing phases.", "Plain r²SCAN's moments in the antiferromagnetic metals that we tested were about right where the measured ones are large, but 1 to 2 μB too high where those are about 2 μB or less. Plain r²SCAN also gives moments, small or large, to many metals that have no magnetic order."], "caution": "Some of these results are doubtful; see the notes after them.", "values": {"magnetic_order": "antiferromagnetic", "kind_of_order_is_decided_in_this_method": true, "net_moment_μB_per_formula_unit": 0.0, "site_moments_μB": {"La1": [0.27, -0.27], "Co": [1.27, -1.27]}, "list_of_orders": [{"order": "parallel spins", "energy_meV_per_magnetic_atom": 0}, {"order": "the ground state's order (spins opposed in all of the Co–Co pairs at 5.07 Å and none at 8.30 Å)", "energy_meV_per_magnetic_atom": 2.6}, {"order": "spins opposed in half of the Co–Co pairs at 5.07 Å and none at 8.30 Å", "energy_meV_per_magnetic_atom": 11.5}, {"order": "spins opposed in 1/4 of the Co–Co pairs at 5.07 Å and none at 8.30 Å", "energy_meV_per_magnetic_atom": 21}]}, "structure": {"cell": {"a": 5.083, "c": 8.247}, "sites": [["La", "1a", 0, 0, 0], ["La", "4i", 0, 0.5, 0.307], ["Co", "1b", 0, 0, 0.5], ["In", "1c", 0.5, 0.5, 0]], "relaxed_in": "r²SCAN", "starting_structure": "a calculated one from the Alexandria database"}, "ground_state": {"method": "r²SCAN", "program": "dft", "energy_above_hull_meV_per_atom": 64}, "notes_on_the_results": {"notes": ["By their coarse meshes of k-points, the list's energies can be several meV off.", "Spins are opposed in all of the Co–Co pairs at 5.08 Å and in none at 7.19 Å. The spins form alternating (110) layers, 3.6 Å apart.", "This is the lowest state found from eight collinear starts. The list's distances and energies, per Co, are from rougher runs with fewer k-points, on the structure relaxed from parallel spins. With the two compared states relaxed and with the full k-points, this state lies 7.4 meV per Co below parallel spins. The list leaves out further states, from +25 up."]}}